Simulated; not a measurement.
{"formula": "ZnCN2", "space_group": "I-42d", "property": "point defect", "of": {"defect": "In on Zn's site"}, "method": {"name": "r²SCAN supercell at one k-point, searched from several starting structures in PBEsol, corrected for its size, and set against HSE06's band edges, with the energies of the states that are stable or nearly so from a larger supercell of 160 atoms", "program": "VASP 6.6.1, with our DFT code for the band edges and the permittivity, and pydefect 0.10.1 for the correction", "known_error": "Twenty donors' levels were 0.15 eV from measured ones on average, but the seven deeper than 0.1 eV were 0.4 off and the worst 1.4; formation energies were 0.5 eV off for Schottky and Frenkel pairs, nearly all in halides, and a like calculation of neutral oxygen vacancies was 0.8 eV off; those tests had no larger supercell."}, "notes": ["Charges from +1 to −1 were calculated, in a supercell of 64 atoms whose images lie 10.3 Å apart. There, at one mean-value k-point, away from Γ, VASP relaxed eleven defect structures with PBEsol, and then, with r²SCAN, the best at each charge that the defect held. A relaxation stops, often at its first step in the second functional, once it is predicted to gain under 4 meV more in the first or 8 meV in the second, and that gain is counted. One that runs out of steps may have up to 50 meV left. The size correction (after Kumagai and Oba) uses a static permittivity of 5.7 to 8.7 by axis.", "The remaining notes are on the crystal's structure and ground state.", "The gap in r²SCAN is typically 20 to 30% too narrow, by our tests."], "caution": "Some of these results are doubtful; see the notes after them.", "structure": {"cell": {"a": 8.786, "c": 5.411}, "sites": [["Zn", "8d", 0.0464, 0.25, 0.125], ["C", "8d", 0.5685, 0.25, 0.125], ["N", "16e", 0.0723, 0.6912, 0.4202]], "relaxed_in": "r²SCAN", "starting_structure": "a measured one from the Crystallography Open Database"}, "values": {"host_band_gap_eV": 4.9, "stable_charges": [1, -1], "transition_levels": [{"charges": "+1/-1", "above_valence_band_eV": 2.95, "below_conduction_band_eV": 1.95}], "formation_energy_with_fermi_level_at_valence_band_top_eV": {"+1": -1.12, "0": 1.95, "-1": 4.78}, "formation_energy_with_fermi_level_in_mid_gap_eV": 1.33, "growth_for_these_energies": {"chemical_potentials_from_elements_at_0_K_eV": {"In": -0.02, "Zn": 0.0}, "in_equilibrium_with": ["elemental C", "elemental Zn", "solid ZnIn₂ from Alexandria"]}, "capture_of_a_carrier": {"charge_before": -1, "captures": "hole", "zero_phonon_line_eV": 2.82, "relaxation_energy_eV": 1.12, "mean_phonon_energy_meV": 60, "huang_rhys_factor": 18.8, "classical_barrier_to_nonradiative_capture_eV": 0.64, "emission_peak_if_radiative_eV": 1.7, "emission_width_at_300_K_eV": 0.67}}, "ground_state": {"method": "r²SCAN", "program": "our DFT code", "energy_above_hull_meV_per_atom": 0, "magnetic_order": "none"}, "notes_on_the_results": {"notes": ["Aligned by the mean electrostatic potential, HSE06's valence-band top lies 0.58 eV below r²SCAN's, and its conduction-band bottom 0.44 eV above r²SCAN's, whose gap is 3.89 eV with the supercell's settings. Unless it is said below, a deep level stays put while those edges move, so its depth changes by that edge's shift.", "With r²SCAN, VASP also relaxed the states that are stable or nearly so in a larger supercell, of 160 atoms whose images lie 13.6 Å apart, and corrected them likewise. That changed their energies by +0.03 eV at +1, −0.05 eV at 0 and −0.01 eV at −1. The results include those changes, while the structures, the relaxation that follows a capture and any other state's energy are the first cell's. Counting from the valence-band top, the first cell alone gave (+1/−1) at 2.97 eV.", "The level (+1/−1) takes more than one electron at once (negative U), and there the charge 0 lies 0.13 eV higher.", "At a charge of +1, it has 4 N at 2.09 to 2.13 Å, where Zn had 4 N at 1.98 to 2.03 Å. At a charge of −1, it has 4 N at 2.43 to 2.80 Å, where Zn had 4 N at 1.98 to 2.03 Å, and lies 0.5 Å off the site, and one N atom has moved 1.2 Å away from the defect's site.", "By these energies the crystal can't form from N₂ at 1000 K and 1 bar (−1.03 eV for N), so the growth that needs the least of that gas is taken, whether or not it is the best.", "At a charge of −1 the defect can capture a hole from the valence-band top, which frees 2.82 eV. The atoms then move, by 4.4 amu^½ Å in mass-weighted distance, and give 1.12 eV to phonons, so the emission peaks at 1.70 eV. Of that relaxation, 0.28 eV is the correction for the cell's size, mostly for the ions' polarisation beyond it. The motion and its forces are only those within the cell. By the forces that set off that motion, the phonons' mean energy is 60 meV, and so the Huang–Rhys factor is 19. That makes the band 0.61 eV wide at half its height in the cold, and 0.67 eV at 300 K. The two states' parabolas cross 0.64 eV up, which is the classical barrier to capture without light. Any error in HSE06's gap passes into these energies. This capture is at the level (0/−1), 2.82 eV above the valence-band top and 2.07 eV below the conduction-band bottom. That isn't among the levels above, since the state at a charge of 0 misses being stable by 0.13 eV where it comes nearest. In that state, with one unpaired electron and 48% of the atoms' spin on one In, it has 4 N at 2.27 to 2.31 Å, where Zn had 4 N at 1.98 to 2.03 Å, and lies 0.3 Å off the site. Stiff modes rule the phonons' mean energy, so the Huang–Rhys factor is a lower bound. In our tests in GaN, this method's emission peaks were 0.15 to 0.9 eV too low.", "With the Fermi level less than 1.12 eV above the valence-band top, or less than 0.12 eV below the conduction-band bottom, its energy is below zero, so it would form until it had pushed the Fermi level back.", "Only the nearest neighbours are listed, so longer bonds may be left out. HSE06 often makes so wide a gap too narrow, by a few tenths of an eV or, in the widest, by over 2 eV, so levels may lie further from one edge or both than is given, and one just inside the true gap may be missed. The edges' error also passes into the formation energies of charged states, and of those with a shallow or localised carrier.", "The remaining notes are on the crystal's structure and ground state.", "Learned potentials relaxed some other structures of this formula and put them higher, and DFT didn't calculate them, so one may still be lower."]}, "run_times": {"this_property": ["Our DFT code, r²SCAN single point (16 atoms, 45 k-points): 4 s on 4 vCPUs (AMD EPYC).", "Our DFT code, HSE06 single point with band energies (16 atoms, 45 k-points, bands at 4 k-points): 52 s on 16 vCPUs (AMD EPYC).", "Our DFT code, r²SCAN single point with band energies (16 atoms, 6×6×6 k-mesh, bands at 4 k-points): 13 s on 4 vCPUs (AMD EPYC).", "Our DFT code, r²SCAN DFPT Γ-point phonons, permittivity and Born charges with their ground state (16 atoms, 45 k-points, further k-points of its own for the field's response): 22 s on 16 vCPUs (AMD EPYC).", "pydefect, finite-size charge corrections, 13 runs: 2 to 5 s each on 4 vCPUs, summing to 38 s.", "Its runs, timed or not, include those on the perfect crystal, and any on an element, but not those behind its hull of competing phases."]}}